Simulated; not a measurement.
{"property": "adsorption energy", "adsorbate": "MeOH", "adsorbate_name": "methanol", "adsorbate_formula": "CH4O", "surface": "bare α-MoO₃(010)", "series": ["Adsorption of water and the alcohols, ROH, on bare α-MoO₃(010), changing the group R", "Adsorption of MeOH on bare oxides, changing the oxide"], "definition": "The energy of the slab with one adsorbate, less those of the relaxed clean slab and the free adsorbate, so that a negative one means binding. It has no zero-point, thermal or spin–orbit term.", "method": "Plane-wave PAW DFT, with a dipole correction and Gaussian smearing of 0.01 eV, extrapolated to none. r²SCAN+rVV10 relaxed the slabs at a cutoff of 570 eV with a shifted 2×2 mesh. rev-vdW-DF2, RPBE-D3, HSE06-D3 and ωB97M-V are self-consistent single points on those structures, at 510 eV (570 for ωB97M-V). D3 is the dftd3 library's, with zero damping for RPBE and Becke–Johnson damping for HSE06. The free adsorbate is in a box, at Γ. The DFT code's cutoffs are the middle of a smooth edge, and its single points have its search for lower electronic states. The slab's runs have no spin, and that with the adsorbate was tested for a magnetic state.", "slab": "The slab was cut from the bulk crystal, with one double layer of octahedra, of which the lower Mo and two in three of their O are held. Its cell has 54 O and 18 Mo, and one adsorbate on one side, which is 0.77 per nm².", "search": "The learned potential PET-MAD with D3 proposed poses from 80 starts and 48 further moves. DFT took a few steps in 10 trials, and went on to relax 3. The search was for the whole molecule, and didn't look for its reactions, whose products may lie much lower. Starts were put in contact, so a barrier may lie between the gas and a structure here.", "known_errors": "Against 25 measured energies of small molecules on bare MgO, TiO₂ and ZnO, r²SCAN+rVV10 passed our check. It missed them by 0.12 eV on average (20% of their mean), always binding too strongly, and changes between like cases by 0.08 eV (23%). The other methods' errors in the energies were 9% in rev-vdW-DF2, 17% in RPBE-D3, 24% in HSE06-D3 and 19% in ωB97M-V. In 76 adsorptions of molecules on silicon and, less often, its oxide and nitride, mostly weak ones, the mean differences from our values corrected to CCSD(T) were 8% (0.05 eV) for r²SCAN+rVV10, 10% for rev-vdW-DF2, 12% for ωB97M-V, 15% for RPBE-D3 and 17% for HSE06-D3. In 70 random cases, two searches that were at least as thorough as this one differed by over 0.05 eV in five (by up to 1.2 eV, or about 50%), and in a sixth only one of them found a minimum with the molecule whole. So a lower structure is missed in a few per cent or more. In 25 cases, 1.3 to 2 times the area moved the energy by 0.02 eV on average (1%), and 0.19 at most. In 27 cases on nine crystalline faces, a slab half as thick again moved it by 0.01 eV on average (1%) and 0.08 at most, but on rutile TiO₂(110) the thickness moved it by up to 0.3 eV (12%).", "notes": ["The face's indices are those of the setting Pbnm. The slab is one sheet, which is too thin for a step that removes Mo."], "adsorption_energy_eV": {"r²SCAN+rVV10": -0.42, "rev-vdW-DF2": -0.3, "RPBE-D3": -0.27, "HSE06-D3": -0.3, "ωB97M-V": -0.39}, "agreement": "The 5 functionals agree on the sign. They span 0.15 eV, or 36% of r²SCAN+rVV10's value.", "in_r²SCAN+rVV10": {"geometry": {"about": "A bond here is a distance within 0.4 Å of the sum of two covalent radii, or 0.3 Å with H.", "binding": "No atom of it is within bonding distance of the surface. It donates 1 hydrogen bond.", "hydrogen_bonds_ang": [{"adsorbate O–H···O": 2.18}], "height_of_its_lowest_O_over_the_outermost_O_ang": 0.62, "its_most_changed_bonds_free_and_adsorbed_ang": {"C–O": [[1.42, 1.428]], "C–H": [[1.095, 1.093], [1.088, 1.087], [1.095, 1.094]], "O–H": [[0.96, 0.962]]}, "largest_move_in_the_slab_but_for_H_ang": {"O": 0.14}, "shortest_distance_to_its_periodic_images_ang": 8.44}, "parts_of_the_energy_eV": {"straining_the_slab": 0.05, "straining_the_adsorbate": 0.01, "joining_the_two_in_those_shapes": -0.48}, "rVV10's_term_within_the_whole_eV": -0.18, "bader_charges_e": {"net_on_the_adsorbate's_atoms": 0.02, "at_its_closest_bonds_before_and_after": {"adsorbate H (which had bonds to 1 O)": [0.56, 0.58], "surface O (which had bonds to 1 Mo)": [-0.7, -0.74]}}, "dipole_of_the_free_adsorbate_debye": 1.6, "shift_of_the_vacuum_level_on_adsorption_eV": -0.4, "vibrations": {"about": "Harmonic and unscaled. The slab is fixed. Modes against the surface are rough, and those under 100 cm⁻¹ aren't listed.", "free_per_cm": [3829, 3113, 3035, 2982, 1507, 1494, 1472, 1373, 1172, 1082, 1041, 301], "adsorbed_per_cm": [3796, 3136, 3065, 3001, 1501, 1487, 1469, 1393, 1169, 1098, 1027, 325, 170, 137, 123], "change_of_zero_point_energy_on_adsorption_eV": 0.04}, "other_relaxed_structures": [{"binding": "No atom of it is within bonding distance of the surface. It donates 1 hydrogen bond.", "energy_from_the_same_zero_eV": -0.22}], "structure": {"about": "In Å, from the slab's nearest atom, with z along the outward normal.", "cell_ang": [[11.036, 0.0, 0.0], [0.0, 11.71, 0.0], [0.0, 0.0, 23.0]], "adsorbate": ["C 2.61 -1.99 1.88", "O 1.95 -1.98 0.61", "H 2.47 -1.05 2.41", "H 2.27 -2.82 2.50", "H 3.67 -2.12 1.68", "H 1.03 -1.75 0.78"], "nearest_atoms_of_the_slab": ["O 0.00 0.00 0.00", "O 3.88 -4.01 -0.01", "O -0.03 -3.98 0.00", "O 3.86 0.07 0.01", "O 0.07 -2.04 -1.85", "O 3.79 -2.03 -1.83", "Mo 0.08 0.14 -1.67", "O 1.92 -0.17 -2.16", "Mo 0.07 -3.77 -1.66", "Mo 3.77 -3.77 -1.65", "O 1.92 -4.06 -2.16", "Mo 3.77 0.14 -1.64"]}}, "orbital_levels_from_the_vacuum_eV": {"about": "A thin slab's edges differ from a thick crystal's, and may be those of either face. An empty level within 1.2 eV of the vacuum is left out.", "r²SCAN+rVV10": {"clean_slab_over_the_whole_zone": {"highest_filled": -8.9, "lowest_empty": -6.58}, "free_adsorbate": {"highest_filled": -6.6}, "clean_slab_on_the_mesh": {"highest_filled": -9.01, "lowest_empty": -6.4}, "with_the_adsorbate_on_the_mesh": {"highest_filled": -7.07, "lowest_empty": -6.0, "shares_of_those_on_the_adsorbate": [0.96, 0.0]}}, "HSE06": {"clean_slab_over_the_whole_zone": {"highest_filled": -9.62, "lowest_empty": -6.35}, "free_adsorbate": {"highest_filled": -7.58}, "clean_slab_on_the_mesh": {"highest_filled": -9.74, "lowest_empty": -6.15}, "with_the_adsorbate_on_the_mesh": {"highest_filled": -7.94, "lowest_empty": -5.75, "shares_of_those_on_the_adsorbate": [0.96, 0.0]}}}, "runs_below": "They are those on the slab with its adsorbate, and any that ran out of memory. The references' had like inputs, and are left out with their warnings. The first steps were stopped after six on purpose, which the DFT code can call a failure.", "run_times": ["search for poses with the learned potential PET-MAD-S 1.6.0 and D3 (78 atoms): 1,114 s on 16 vCPUs (AMD EPYC).", "r²SCAN+rVV10 first steps from several poses in the DFT code, 3 runs (78 atoms): 367 to 1,938 s each on 8 vCPUs (Intel Xeon).", "r²SCAN+rVV10 relaxation, 3 runs (78 atoms): 134 to 364 s each on 8 vCPUs (Intel Xeon).", "r²SCAN+rVV10 forces at displaced structures, for vibrations, in the DFT code (78 atoms): 1,452 s on 8 vCPUs (AMD EPYC).", "r²SCAN+rVV10 single point, 2 runs (78 atoms): 252 to 1,023 s each on 8 vCPUs (AMD EPYC, Intel Xeon).", "rev-vdW-DF2 and RPBE single points (78 atoms): 162 s on 8 vCPUs (Intel Xeon).", "HSE06 single point (78 atoms): 1,862 s on 8 vCPUs (Intel Xeon).", "run in the DFT code that needed more memory: 4,645 s on 8 vCPUs (Intel Xeon).", "ωB97M-V single point (78 atoms): 2,443 s on 16 vCPUs (Intel Xeon)."]}